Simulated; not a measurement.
{"series": "Loss of NH2 from Ta(NH2)3Z (Z doubly bound) as a radical, in the gas", "what_changes": "the ligand Z, which stays", "about": "These values are gathered from the members' own records, and the series may have further members that aren't given here. A pair of members is compared in the methods that have both. The methods disagree on it if two put it in opposite orders, each by more than any stated margin, and it's otherwise too close to tell if one is within that margin. Signs are counted likewise. A percentage is null where the mean size is within the margin. Agreement between methods doesn't show that they're right.", "quantities": [{"quantity": "the reaction's enthalpy at 298 K, in kJ/mol", "methods_and_checks": ["Single points, in Gaussian bases, on PBE0-D3(BJ) structures, with shared vibrational and spin–orbit terms. CCSD(T) is in a triple-zeta basis, with MP2's correction to quadruple zeta. A member may never have been made. The check that follows covers only the members that are marked as within it. On 30 measured transition metals' bond enthalpies (nearly all to F, Cl or methyl, and none of them to Zr or Hf), ωB97M-V is off by a mean of 18 kJ/mol (4.8%), and passes the marks that were set beforehand."], "members": [{"member": "TaO(NH2)3 (Z = O)", "note": "In PBE0-D3(BJ), TaO(NH2)3 keeps 1 stray imaginary mode, of up to 79i cm⁻¹, which pushing the atoms that way didn't remove.", "ωB97M-V": 428.2, "PBE0-D3(BJ)": 418.4, "r²SCAN-D4": 412.6, "ωB97M(2)": 430.9, "CCSD(T)": 424.1}, {"member": "Ta(NEt)(NH2)3 (Z = NEt, ethylimido)", "ωB97M-V": 426.0, "PBE0-D3(BJ)": 416.6, "r²SCAN-D4": 410.2, "ωB97M(2)": 430.0, "CCSD(T)": 422.9}, {"member": "Ta(NtBu)(NH2)3 (Z = NtBu, tert-butylimido)", "ωB97M-V": 427.1, "PBE0-D3(BJ)": 417.9, "r²SCAN-D4": 411.4, "ωB97M(2)": 430.9, "CCSD(T)": 423.9}], "agreement": {"margin": 4.0, "all methods": {"on_each_member's_sign": {"agree": 3, "disagree": 0}, "on_each_pair's_order": {"agree": 0, "disagree": 0, "too_close_to_tell": 3}}, "PBE0-D3(BJ) against ωB97M-V": {"on_each_member's_sign": {"agree": 3, "disagree": 0}, "on_each_pair's_order": {"agree": 0, "disagree": 0, "too_close_to_tell": 3}, "mean_difference": -9.47, "mean_absolute_difference_as_percent_of_the_mean_size": 2.2, "mean_absolute_difference_in_changes_between_members_as_percent_of_their_mean_size": null}, "r²SCAN-D4 against ωB97M-V": {"on_each_member's_sign": {"agree": 3, "disagree": 0}, "on_each_pair's_order": {"agree": 0, "disagree": 0, "too_close_to_tell": 3}, "mean_difference": -15.7, "mean_absolute_difference_as_percent_of_the_mean_size": 3.7, "mean_absolute_difference_in_changes_between_members_as_percent_of_their_mean_size": null}, "ωB97M(2) against ωB97M-V": {"on_each_member's_sign": {"agree": 3, "disagree": 0}, "on_each_pair's_order": {"agree": 0, "disagree": 0, "too_close_to_tell": 3}, "mean_difference": 3.5, "mean_absolute_difference_as_percent_of_the_mean_size": 0.8, "mean_absolute_difference_in_changes_between_members_as_percent_of_their_mean_size": null}, "CCSD(T) against ωB97M-V": {"on_each_member's_sign": {"agree": 3, "disagree": 0}, "on_each_pair's_order": {"agree": 0, "disagree": 0, "too_close_to_tell": 3}, "mean_difference": -3.47, "mean_absolute_difference_as_percent_of_the_mean_size": 0.8, "mean_absolute_difference_in_changes_between_members_as_percent_of_their_mean_size": null}}}, {"quantity": "the length of the bond that breaks, in Å", "methods_and_checks": ["Relaxed in PBE0-D3(BJ), in the DFT code. On 33 measured gas-phase bond lengths, PBE0-D3(BJ) is off by a mean of 0.009 Å (0.5%), and passes the marks that were set beforehand."], "members": [{"member": "TaO(NH2)3 (Z = O)", "PBE0-D3(BJ)": 1.983}, {"member": "Ta(NEt)(NH2)3 (Z = NEt, ethylimido)", "PBE0-D3(BJ)": 1.991}, {"member": "Ta(NtBu)(NH2)3 (Z = NtBu, tert-butylimido)", "PBE0-D3(BJ)": 1.991}]}]}